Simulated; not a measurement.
{"formula": "Ti4Mo3Pd", "space_group": "Pmmm", "property": "electric field gradients and quadrupole couplings", "method": {"name": "r²SCAN", "program": "our DFT code", "known_error": "In our tests on 74 crystals, 83 quadrupole couplings of various elements lay typically 10% from the measured ones, and within 25% four times in five, though small ones can be far off."}, "notes": ["The gradients are for atoms at rest. Vzz is the tensor's principal value of largest size. A coupling is the size of eQVzz/h, for the isotope's tabulated quadrupole moment Q (Stone, IAEA, INDC(NDS)-0833, 2021). A site's number counts its element's sites in the structure's order.", "The gradient at Pd is what is left of large parts that cancel. In our repeats of gradients over 0.3 × 10²¹ V/m² that passed our other checks, our DFT code's and VASP's sizes differed by over a quarter at 3 of 36 sites of Pd and 12 of 55 of Pt."], "caution": "Some of these results are doubtful; see the notes after them.", "structure": {"cell": {"a": 3.156, "b": 4.533, "c": 8.725}, "sites": [["Ti", "1a", 0, 0, 0], ["Ti", "1c", 0, 0, 0.5], ["Ti", "2r", 0, 0.5, 0.2451], ["Mo", "1f", 0.5, 0.5, 0], ["Mo", "2s", 0.5, 0, 0.2528], ["Pd", "1h", 0.5, 0.5, 0.5]], "relaxed_in": "r²SCAN", "starting_structure": "a calculated one from the Alexandria database"}, "values": {"sites": {"Ti1": {"Vzz_1e21_V_per_m2": -0.33, "asymmetry": 0.08, "Vzz_axis": "along b", "isotope": "49Ti", "quadrupole_coupling_size_MHz": 1.96, "highest_NQR_line_MHz": 0.421}, "Ti2": {"Vzz_1e21_V_per_m2": 1.82, "asymmetry": 0.75, "Vzz_axis": "along b", "isotope": "49Ti", "quadrupole_coupling_size_MHz": 10.9, "highest_NQR_line_MHz": 2.19}, "Ti3": {"Vzz_1e21_V_per_m2": 1.12, "asymmetry": 0.15, "Vzz_axis": "along c", "isotope": "49Ti", "quadrupole_coupling_size_MHz": 6.7, "highest_NQR_line_MHz": 1.43}, "Mo1": {"Vzz_1e21_V_per_m2": -1.55, "asymmetry": 0.05, "isotope": "95Mo", "quadrupole_coupling_size_MHz": 0.822, "highest_NQR_line_MHz": 0.246}, "Mo2": {"Vzz_1e21_V_per_m2": -4.49, "asymmetry": 0.98, "isotope": "95Mo", "quadrupole_coupling_size_MHz": 2.39, "highest_NQR_line_MHz": 0.634}, "Pd": {"Vzz_1e21_V_per_m2": 8.81, "asymmetry": 0.39, "isotope": "105Pd", "quadrupole_coupling_size_MHz": 141, "highest_NQR_line_MHz": 41.0}}}, "ground_state": {"method": "r²SCAN", "program": "our DFT code", "energy_above_hull_meV_per_atom": 53, "magnetic_order": "none"}, "notes_on_the_results": {"notes": ["At Ti1, a coarser mesh of k-points changes the gradient by 6%.", "At Mo1, Mo2 and Pd, a coarser mesh of k-points may change the gradient by up to a quarter, or by 0.04 × 10²¹ V/m² where it is small.", "Where the asymmetry is near 1, Vzz's sign and axis say little."]}, "run_times": {"this_property": ["Our DFT code, r²SCAN single point with electric field gradients, 2 runs (8 atoms): 18 s (1,400 k-points) and 29 s (3,192 k-points) on 16 vCPUs (AMD EPYC)."]}}